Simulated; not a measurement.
{"formula": "Ba3Fe2SnO9", "space_group": "P-3m1", "property": "magnetic ordering temperature, exchange couplings and magnons", "method": {"name": "r²SCAN linear response, with a classical Monte Carlo", "program": "The DFT code and UppASD 6.0.2"}, "notes": ["The spins are turned slightly, with all the electrons free to relax, and the energy is mapped on E = −Σ J e·e over pairs of unit vectors, so a positive J favours parallel spins.", "The response leaves out the U with which the crystal was relaxed.", "The Curie–Weiss temperature is much rougher than an ordering temperature, and can have the wrong sign where couplings compete.", "A coupling's neighbours are the number of such pairs that an atom of its first site has, on average.", "An element's sites are numbered as they come in the structure.", "The values leave out spin–orbit coupling.", "The remaining notes are on the crystal's structure and ground state.", "r²SCAN+U can choose the wrong magnetic order, or give one to a crystal that really has none."], "caution": "Some of these results are doubtful; see the notes after them.", "values": {"curie_temperature_K": 321, "mean_field_temperature_K": 690, "curie_weiss_temperature_K": 690, "model_keeps_the_order": true, "magnon_bandwidth_meV": 183, "spin_wave_stiffness_meV_Å2": 111, "exchange_stiffness_pJ_per_m": 1.8, "mean_spins_with_what_they_induce_μB": {"Fe": 4.0}, "chief_couplings": [{"pair": "Fe–Fe", "distance_Å": 4.01, "neighbours": 3, "J_meV": 59.4}, {"pair": "Fe–Fe", "distance_Å": 5.7, "neighbours": 3, "J_meV": 3.2}, {"pair": "Fe–Fe", "distance_Å": 5.7, "neighbours": 6, "J_meV": 0.3}, {"pair": "Fe–Fe", "distance_Å": 6.96, "neighbours": 5, "J_meV": -0.6}]}, "structure": {"cell": {"a": 5.692, "c": 6.957}, "sites": [["Ba", "1a", 0, 0, 0], ["Ba", "2d", "1/3", "2/3", 0.3288], ["Fe", "2d", "1/3", "2/3", 0.8351], ["Sn", "1b", 0, 0, 0.5], ["O", "3e", 0.5, 0, 0], ["O", "6i", 0.1706, 0.8294, 0.6725]], "relaxed_in": "r²SCAN+U (U = 2.5 eV on Fe)", "starting_structure": "a calculated one from the Alexandria database"}, "ground_state": {"method": "r²SCAN+U", "program": "dft", "energy_above_hull_meV_per_atom": 51, "magnetic_order": "ferromagnetic"}, "notes_on_the_results": {"notes": ["An oxide or a halide without a gap is often a false metal, whose couplings can be far from the real crystal's.", "In this calculation it is a metal. The moment on O2 (0.11 μB) counts as induced, and not as a spin. Induced moments are by Hirshfeld's partitioning.", "All of one atom's couplings add up to: Fe +178 meV. The model fades them out between 12 and 24 Å, and each sum is of the faded ones, though the chief couplings are given whole.", "In the model this order is stable against every small turn, so no spiral, canting or other order lies lower.", "The magnons are from linear spin-wave theory without anisotropy. Their stiffness is the geometric mean of three principal values that run from 43 to 180 meV Å². The higher magnons would be broadened by the electrons' spin flips.", "The response is on a k-mesh of 525 points, with a smearing of 0.1 eV.", "A metal's distant couplings converge slowly. In our test on 142 metals of up to 16 atoms, by the force theorem, a k-mesh 1.5 times as fine, with the couplings faded out by 36 Å, changed the mean-field temperature by a median 1%. It changed those stiffnesses and magnon speeds that we would give as values by a median 3%, and one in ten by over 14%, and it reversed the order's stability against small turns in 9 of the metals.", "The remaining notes are on the crystal's structure and ground state.", "The ground state's Fermi level lies about 1.4 eV below a gap of about 0.4 eV, with 2 holes between them for every 15 atoms.", "The crystal comes out as a metal with its U, which suits insulators: a U favours moments, and an order of charges or orbitals that would open a gap can be missed."]}, "run_times": {"this_property": ["r²SCAN single point (15 atoms, 100 k-points, spin-polarised, light settings): 18 s on 4 vCPUs (AMD EPYC).", "r²SCAN single point with exchange couplings (15 atoms, 525 k-points, spin-polarised): 10 min on 4 vCPUs (Intel Xeon).", "UppASD, classical Heisenberg Monte Carlo temperature scan with the model's ground state and spin waves (2 spins and 594 couplings per cell, supercells of some thousands of spins): 3.8 min on 2 vCPUs (Intel Xeon).", "Together these used 50 vCPU-minutes."]}}